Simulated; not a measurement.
{"formula": "BaAuAl2Sn", "space_group": "I4mm", "property": "plasma frequency and Fermi velocity", "method": {"name": "r²SCAN", "program": "Our DFT code and BoltzTraP2 26.3.1", "known_error": "In our tests on 28 metals, its plasma frequencies missed the measured ones by 13% in the median and were mostly too high, most of all in the magnets Fe and FeSn, at 1.7 and 2.6 times the measured."}, "notes": ["BoltzTraP2 interpolated the bands from 387 irreducible k-points. The sums over the Fermi surface are at 300 K, without spin–orbit coupling. The plasma frequency is Drude's, unscreened. All electrons are taken to have one mean free path λ, which isn't calculated. Correlations that make electrons heavier are left out."], "structure": {"cell": {"a": 4.587, "c": 11.646}, "sites": [["Ba", "2a", 0, 0, 0], ["Au", "2a", 0, 0, 0.3578], ["Al", "4b", 0, 0.5, 0.2568], ["Sn", "2a", 0, 0, 0.607]], "relaxed_in": "r²SCAN", "starting_structure": "a calculated one from the Open Quantum Materials Database"}, "values": {"plasma_frequency_eV": 3.97, "rms_fermi_velocity_1e5_m_per_s": 6.69, "resistivity_times_mean_free_path_1e-16_ohm_m2": 22.8, "lowest_plasma_frequency_eV": 2.63, "highest_plasma_frequency_eV": 4.5, "resistivity_times_mean_free_path_along_best_axis_1e-16_ohm_m2": 18.3, "resistivity_times_mean_free_path_along_worst_axis_1e-16_ohm_m2": 45.1}, "ground_state": {"method": "r²SCAN", "program": "our DFT code", "energy_above_hull_meV_per_atom": 34, "magnetic_order": "none"}, "repeats": [{"of": "a sum over the Fermi surface", "report": ["Fermi surface at 300 K, on the structure that our DFT code relaxed, by BoltzTraP2 on VASP's bands in r²SCAN without spin–orbit coupling.", "The plasma frequency is 4.50 eV in the ab plane and 2.62 along c, with a root mean square of 3.98. The root-mean-square velocity is 6.69 × 10⁵ m/s. On its own k-mesh and at 300 K, this sum has 0.33 states per eV and atom at the Fermi level.", "With one mean free path for all electrons, the resistivity times that path is 18.2 × 10⁻¹⁶ Ω m² in the ab plane and 45.4 along c, with a harmonic mean of 22.8.", "Each run chooses its own uniform k-mesh, which here has 4,608 points, so part of any difference from another run may be the mesh's."], "run_times": {"this_calculation": ["BoltzTraP2, band interpolation and Boltzmann transport, 3 runs (5 atoms, 3 bands): from 6 s (65 irreducible k-points) to 7 s (387 irreducible k-points) on 4 vCPUs (AMD EPYC), summing to 20 s."]}}], "notes_on_the_results": {"notes": ["The plasma frequency is 4.50 eV in the ab plane and 2.63 along c, with a root mean square of 3.97. On their own k-mesh, these sums have 0.33 states per eV and atom at the Fermi level.", "The resistivity times λ is 18.3 × 10⁻¹⁶ Ω m² in the ab plane and 45.1 along c, with a harmonic mean of 22.8."]}, "run_times": {"this_property": ["Our DFT code, r²SCAN single point with band energies, 4 runs (5 atoms, 400 k-points): from 8 s (bands at 65 k-points) to 24 s (bands at 320 k-points) on 4 vCPUs (AMD EPYC), summing to 65 s.", "Our DFT code, r²SCAN single point with band energies (5 atoms, 400 k-points, bands at 387 k-points): 9 s on 16 vCPUs (AMD EPYC).", "BoltzTraP2, band interpolation and Boltzmann transport, 3 runs (5 atoms): from 5 s (3 bands, 65 irreducible k-points) to 7 s (4 bands, 153 irreducible k-points) on 4 vCPUs (AMD EPYC), summing to 18 s.", "Together these used 7.9 vCPU-minutes."]}}